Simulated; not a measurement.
{"material": "amorphous SiO₂/largely crystalline HfO₂ with an oxide layer of 75% Ga and 25% Ti", "family": "dipole layers between amorphous silica and largely crystalline hafnia", "design": {"dopant": "Ga", "codopant": "Ti", "share": 25}, "added_cations_1e14_per_cm2": {"Ga": 5.44, "Ti": 1.81}, "method": "Learned potentials made this structure. NEP89 quenched the two films, and PET-MAD relaxed them, and then, with every mass set to 25 u, melted the middle of the stack at 5000 K, held it at 3200 K for 4.5 ps, cooled it to 1400 K in 9 ps and then to 100 K, and relaxed it. r²SCAN at 500 eV (PAW, Γ point, dipole correction) then relaxed it for up to 12 steps, towards 0.12 eV/Å. Atoms tagged 0 stayed where the potentials put them, and those tagged 2 moved as one body. The undoped stacks' and crystalline oxides' values were calculated beforehand in the DFT code, with the same PAW files. A threshold shift is the vacuum step of a blank, which is the same stack with a layer of HfO₂, less this stack's.", "check_against_measurements": "This method missed its check: for six elements, differences between mean shifts were 0.32 V off, where 0.25 was allowed and predicting no change gives 0.44. That supports a large change's direction, and not its size. The other quantities are unchecked. No measured shift was compared for Ga. Measured with Ti alone, in other stacks: about +0.25 V for 1 nm of its oxide (Maeng et al., Applied Physics Letters 96, 082905, 2010).", "limits": "There is no silicon channel, gate metal or fixed charge, and the layer was put at the interface by hand. The potentials have no explicit long-range electrostatics. PET-MAD's energies favour large dipoles more than r²SCAN's do, so it probably exaggerates differences between layers. The slab's free faces can set its gap. The melt's height is fixed by an assumed volume for each oxide, which the added thickness mostly repeats.", "note": "This is one small glass. Its step scatters from glass to glass by 0.6 to 1.2 V, depending on the layer, so only the mean of many is a prediction. A state's shares are as the DFT code divides it among the atoms, and another division would give other shares.", "zero_of_the_shifts": "The blank only adds HfO₂ to HfO₂, which should shift nothing, yet its vacuum step lies 0.26 ± 0.05 V from that of the stack with no layer, for an unknown cause. So the zero of these shifts is unsure by about that much, and those from the blank were mostly more negative than the measured ones.", "threshold_shift_of_all_cells_V": {"mean": 0.077, "standard_error": 0.066, "cells": 128, "mean_from_the_stack_with_no_layer": 0.342}, "r2SCAN": {"vacuum_step_hafnia_less_silica_eV": -2.37, "slab_gap_eV": 4.064, "highest_filled_state_shares": {"Si": 0.02, "O": 0.96, "Hf": 0.02, "Ga": 0.0, "Ti": 0.01}, "lowest_empty_state_shares": {"Si": 0.0, "O": 0.39, "Hf": 0.5, "Ga": 0.04, "Ti": 0.07}, "threshold_shift_V": 0.518, "largest_force_left_eV_per_angstrom": 0.12, "dopants": {"Ga": {"effective_coordination_number": 4.1, "oxygen_bond_angstrom": 1.859, "share_of_its_oxygens_on_Si": 0.25, "share_of_its_oxygens_on_Hf": 0.7}, "Ti": {"effective_coordination_number": 4.12, "oxygen_bond_angstrom": 1.843, "share_of_its_oxygens_on_Si": 0.25, "share_of_its_oxygens_on_Hf": 0.38}}, "Si_O_Si_bridges": 43, "oxygens_on_one_Si": 10, "O_O_bonds": 0}, "structure_from_the_learned_potentials": {"cell_angstrom": [10.5, 10.5, 29.0], "elements": "Si Si Si O O O O O Si O O O O O O O O O Si O Si O O O Si O O O O O Si O Si O O Si Si O Si Si Si O O O Si O O O Si O O Si O Si Si O O O O O O O O Si O O O Si Si O Si Si Hf O O Hf Hf O Hf O O O O O O Hf O Hf O Hf Hf O O Hf Hf O O O O Hf O O Hf O O O O Hf Hf Hf O Hf O O O O O Hf O O O O O Hf O Hf Hf O Hf O O O Hf O Hf O O O O O Hf O O O Ga O O Ga O O O O O Ga Ti O O Ti O Ga O O Ga Ga O", "tags": "101000110010010110110100101010110101100011110110011011010001100101011000122122212221121222221212122211121121112211112121112121221111222221211121111111111111111111111", "positions_angstrom": [[5.006, 9.428, 10.762], [5.356, 6.507, 6.015], [5.569, 1.555, 9.367], [4.18, 5.397, 5.854], [1.628, 4.806, 5.782], [1.114, 8.47, 7.949], [5.286, 9.124, 12.327], [7.198, 7.551, 13.181], [8.049, 5.33, 6.227], [6.78, 2.412, 8.68], [5.791, 2.367, 15.67], [6.089, 2.103, 6.163], [2.906, 4.525, 8.078], [4.55, 6.615, 12.584], [0.042, 10.028, 6.15], [7.677, 3.595, 11.501], [9.697, 4.576, 16.575], [6.75, 5.894, 5.421], [2.974, 5.597, 9.281], [1.868, 4.2, 15.348], [1.043, 8.726, 6.357], [5.426, 8.077, 9.948], [2.514, 9.02, 5.797], [9.442, 9.755, 8.483], [0.576, 1.922, 9.636], [4.476, 9.098, 7.701], [3.434, 9.754, 10.507], [7.927, 3.803, 6.735], [10.3, 6.628, 14.433], [8.487, 1.21, 6.932], [9.108, 3.761, 10.795], [1.296, 0.81, 10.54], [0.017, 8.71, 9.107], [10.37, 4.288, 11.741], [3.513, 2.834, 6.141], [1.645, 2.602, 15.329], [7.045, 2.238, 14.636], [0.571, 7.324, 5.696], [4.574, 1.642, 6.514], [4.758, 7.742, 8.535], [4.129, 5.179, 11.944], [9.58, 2.332, 10.159], [5.869, 0.106, 10.043], [5.307, 2.452, 10.699], [0.358, 5.767, 6.135], [1.516, 3.2, 10.026], [0.841, 8.884, 10.469], [5.62, 6.753, 7.597], [9.351, 6.058, 8.661], [1.61, 5.706, 10.162], [8.929, 4.872, 9.647], [4.083, 9.208, 6.12], [4.182, 5.215, 10.314], [1.384, 4.41, 11.135], [9.804, 0.37, 7.354], [9.609, 7.414, 9.448], [4.896, 7.964, 5.396], [0.142, 5.61, 7.756], [4.504, 1.344, 8.119], [6.493, 1.979, 13.121], [2.599, 4.586, 12.238], [0.369, 1.413, 8.059], [4.37, 0.25, 5.696], [5.578, 7.754, 13.208], [9.456, 5.36, 5.4], [1.965, 9.704, 12.652], [3.315, 7.041, 8.701], [1.917, 9.922, 11.074], [6.208, 3.037, 11.926], [8.207, 6.273, 7.547], [3.06, 4.377, 6.455], [7.349, 2.369, 7.143], [6.396, 7.71, 18.279], [9.801, 5.224, 23.548], [6.304, 8.031, 23.604], [8.245, 10.183, 19.464], [1.054, 9.182, 23.172], [9.803, 10.474, 23.549], [8.052, 3.931, 23.177], [3.957, 4.196, 17.725], [1.053, 7.712, 21.782], [1.051, 5.188, 21.59], [2.802, 5.224, 23.544], [1.253, 5.464, 18.138], [4.122, 10.344, 15.067], [2.803, 1.348, 22.074], [2.059, 9.094, 18.741], [8.055, 9.181, 23.177], [6.3, 2.781, 23.604], [6.302, 1.345, 22.079], [1.052, 3.932, 23.172], [8.05, 2.46, 21.79], [6.033, 3.856, 19.519], [2.804, 6.598, 22.074], [7.797, 4.924, 19.422], [4.561, 10.437, 21.591], [6.372, 1.076, 19.906], [2.804, 8.034, 23.599], [4.558, 5.188, 21.592], [4.553, 3.932, 23.174], [2.805, 6.632, 15.936], [0.354, 7.539, 17.13], [0.86, 0.099, 19.303], [8.053, 7.711, 21.788], [6.384, 9.06, 19.804], [4.7, 6.68, 17.795], [8.052, 5.185, 21.594], [3.768, 8.469, 16.103], [0.935, 7.427, 19.06], [3.009, 2.557, 18.454], [4.555, 7.712, 21.786], [9.8, 1.346, 22.077], [10.023, 9.01, 19.602], [9.434, 3.688, 19.344], [1.946, 9.33, 15.518], [6.188, 6.402, 19.962], [8.052, 10.436, 21.594], [0.728, 5.757, 16.013], [6.302, 5.222, 23.551], [9.69, 1.057, 20.006], [10.296, 0.043, 17.42], [5.781, 5.13, 15.75], [1.051, 10.437, 21.59], [9.59, 2.727, 17.421], [9.806, 8.033, 23.6], [4.794, 10.337, 19.433], [4.556, 9.182, 23.175], [1.05, 2.461, 21.783], [0.777, 4.405, 19.7], [2.819, 3.858, 19.95], [8.03, 1.222, 17.913], [9.981, 6.207, 19.974], [6.304, 6.595, 22.078], [4.553, 2.462, 21.785], [9.802, 6.597, 22.076], [6.303, 10.472, 23.553], [2.804, 10.474, 23.543], [2.751, 6.578, 19.974], [2.801, 2.784, 23.598], [4.828, 9.238, 17.693], [4.351, 5.322, 19.454], [2.902, 0.949, 19.804], [9.803, 2.783, 23.601], [7.682, 6.196, 17.944], [4.13, 5.436, 16.373], [5.265, 4.197, 12.532], [2.091, 1.792, 14.014], [0.321, 9.147, 16.285], [7.756, 9.155, 17.655], [7.959, 1.003, 15.102], [0.184, 2.194, 15.848], [2.761, 2.003, 16.462], [7.832, 3.657, 14.776], [8.406, 10.382, 16.418], [8.726, 7.543, 14.34], [7.907, 6.699, 15.581], [0.985, 2.482, 18.517], [7.512, 4.941, 16.075], [9.291, 9.155, 15.221], [2.473, 0.03, 14.127], [5.064, 7.93, 14.76], [4.81, 1.437, 17.984], [4.453, 1.306, 16.042], [6.477, 2.354, 18.406], [7.596, 3.637, 17.577]]}, "structure_after_r2SCAN": {"cell_angstrom": [10.5, 10.5, 29.0], "elements": "Si Si Si O O O O O Si O O O O O O O O O Si O Si O O O Si O O O O O Si O Si O O Si Si O Si Si Si O O O Si O O O Si O O Si O Si Si O O O O O O O O Si O O O Si Si O Si Si Hf O O Hf Hf O Hf O O O O O O Hf O Hf O Hf Hf O O Hf Hf O O O O Hf O O Hf O O O O Hf Hf Hf O Hf O O O O O Hf O O O O O Hf O Hf Hf O Hf O O O Hf O Hf O O O O O Hf O O O Ga O O Ga O O O O O Ga Ti O O Ti O Ga O O Ga Ga O", "tags": "101000110010010110110100101010110101100011110110011011010001100101011000122122212221121222221212122211121121112211112121112121221111222221211121111111111111111111111", "positions_angstrom": [[4.875, 9.495, 10.735], [5.356, 6.507, 6.015], [5.538, 1.604, 9.368], [4.18, 5.397, 5.854], [1.628, 4.806, 5.782], [1.114, 8.47, 7.949], [4.965, 9.197, 12.323], [6.666, 7.525, 13.234], [8.049, 5.33, 6.227], [6.78, 2.412, 8.68], [4.738, 2.552, 15.284], [6.089, 2.103, 6.163], [2.906, 4.525, 8.078], [4.124, 6.666, 12.586], [0.042, 10.028, 6.15], [7.608, 3.574, 11.524], [8.87, 4.632, 16.71], [6.75, 5.894, 5.421], [2.931, 5.605, 9.27], [0.966, 4.197, 15.405], [1.043, 8.726, 6.357], [5.367, 8.139, 9.965], [2.514, 9.02, 5.797], [9.442, 9.755, 8.483], [0.489, 1.934, 9.624], [4.476, 9.098, 7.701], [3.326, 9.847, 10.395], [7.927, 3.803, 6.735], [9.629, 6.692, 14.499], [8.487, 1.21, 6.932], [9.023, 3.76, 10.78], [1.153, 0.845, 10.596], [0.017, 8.71, 9.107], [10.291, 4.268, 11.722], [3.513, 2.834, 6.141], [0.717, 2.602, 15.35], [6.227, 2.304, 14.672], [0.571, 7.324, 5.696], [4.574, 1.642, 6.514], [4.758, 7.742, 8.535], [3.973, 5.189, 11.938], [9.484, 2.343, 10.114], [5.801, 0.181, 10.119], [5.212, 2.574, 10.631], [0.358, 5.767, 6.135], [1.427, 3.212, 9.973], [0.81, 8.888, 10.475], [5.62, 6.753, 7.597], [9.351, 6.058, 8.661], [1.561, 5.703, 10.153], [8.872, 4.89, 9.649], [4.083, 9.208, 6.12], [4.11, 5.226, 10.324], [1.294, 4.394, 11.099], [9.804, 0.37, 7.354], [9.611, 7.412, 9.448], [4.896, 7.964, 5.396], [0.142, 5.61, 7.756], [4.504, 1.344, 8.119], [6.189, 2.013, 13.07], [2.497, 4.487, 12.217], [0.369, 1.413, 8.059], [4.37, 0.25, 5.696], [5.069, 7.834, 13.224], [9.456, 5.36, 5.4], [1.939, 9.74, 12.621], [3.315, 7.041, 8.701], [1.848, 9.971, 11.048], [6.087, 3.118, 11.89], [8.207, 6.273, 7.547], [3.06, 4.377, 6.455], [7.349, 2.369, 7.143], [5.473, 7.702, 18.367], [8.847, 5.216, 23.619], [5.35, 8.023, 23.674], [7.307, 10.176, 19.563], [0.1, 9.174, 23.243], [8.849, 10.466, 23.62], [7.097, 3.924, 23.248], [3.062, 4.189, 17.741], [0.099, 7.704, 21.853], [0.097, 5.18, 21.661], [1.847, 5.217, 23.614], [0.386, 5.528, 18.204], [3.333, 10.443, 15.125], [1.849, 1.341, 22.144], [1.211, 9.137, 19.011], [7.1, 9.173, 23.248], [5.345, 2.774, 23.675], [5.348, 1.337, 22.15], [0.098, 3.924, 23.243], [7.096, 2.453, 21.861], [5.109, 3.855, 19.604], [1.849, 6.59, 22.145], [6.88, 4.922, 19.5], [3.607, 10.43, 21.662], [5.375, 1.07, 19.988], [1.849, 8.027, 23.67], [3.604, 5.181, 21.663], [3.599, 3.924, 23.245], [2.042, 6.686, 15.921], [-0.38, 7.643, 17.179], [-0.064, 0.139, 19.387], [7.099, 7.703, 21.859], [5.401, 9.067, 19.867], [3.822, 6.619, 17.926], [7.098, 5.177, 21.664], [3.017, 8.54, 15.966], [0.044, 7.478, 19.14], [2.081, 2.573, 18.455], [3.601, 7.705, 21.856], [8.846, 1.338, 22.147], [9.097, 9.035, 19.648], [8.521, 3.714, 19.411], [1.144, 9.372, 15.432], [5.278, 6.403, 20.048], [7.098, 10.428, 21.665], [-0.065, 5.791, 16.101], [5.348, 5.214, 23.622], [8.761, 1.059, 20.094], [9.477, 0.07, 17.482], [4.992, 5.257, 15.84], [0.097, 10.43, 21.661], [8.673, 2.763, 17.453], [8.852, 8.026, 23.671], [3.807, 10.309, 19.453], [3.602, 9.174, 23.245], [0.096, 2.453, 21.854], [-0.131, 4.445, 19.741], [1.896, 3.862, 19.968], [7.149, 1.209, 18.08], [9.074, 6.234, 20.038], [5.35, 6.588, 22.148], [3.599, 2.455, 21.855], [8.848, 6.589, 22.146], [5.349, 10.464, 23.624], [1.85, 10.467, 23.613], [1.817, 6.563, 20.06], [1.846, 2.776, 23.669], [3.892, 9.192, 17.706], [3.426, 5.305, 19.519], [1.996, 1.008, 19.843], [8.849, 2.776, 23.672], [6.763, 6.191, 18.024], [3.319, 5.47, 16.436], [5.22, 4.341, 12.505], [1.12, 1.807, 14.011], [-0.432, 9.237, 16.302], [6.861, 9.138, 17.755], [6.906, 1.053, 15.415], [-0.747, 2.212, 15.877], [1.846, 1.99, 16.467], [7.065, 3.672, 14.968], [7.579, 10.366, 16.557], [8.061, 7.587, 14.451], [7.239, 6.739, 15.699], [0.063, 2.53, 18.542], [6.711, 5.02, 16.182], [8.502, 9.253, 15.298], [1.732, 0.128, 14.11], [4.455, 8.053, 14.742], [3.948, 1.455, 17.961], [3.618, 1.448, 16.049], [5.594, 2.338, 18.542], [6.672, 3.632, 17.654]]}, "run_times": ["melt and quench of 2 cells with the learned potential PET-MAD, 64 runs (165 atoms): 2,139 to 5,651 s each on 4 vCPUs (AMD EPYC, Intel Xeon).", "r²SCAN relaxation, 128 runs (165 atoms): 107 to 778 s each on 16 vCPUs (AMD EPYC, Intel Xeon).", "HSE06 single point, 4 runs (165 atoms): 545 to 797 s each on 16 vCPUs (AMD EPYC)."]}